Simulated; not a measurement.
{"material": "Mg on Cd₂SeTe(001)", "family": "semiconductors under one contact", "design": {"semiconductor": "Cd2SeTe", "face": "(001)", "contact": "Mg"}, "name": "Mg on Cd₂SeTe(001)", "semiconductor": "Cd2SeTe", "semiconductor_face": "(001)", "contact": "Mg", "contact_structure": "hcp", "contact_space_group": "P6_3/mmc", "spin": "none, so any magnetic order is left out", "terminating_element": null, "segregated_element": null, "method": "Periodic cells of alternating semiconductor and contact, each with two interfaces and its own orientation of the contact, which takes the strain. The learned potential PET-MAD chose each cell's endings and arrangement. Our DFT code then relaxed all but the semiconductor's middle in r²SCAN (PAW, 480 eV). A barrier joins r²SCAN's Fermi level to the bulk's HSE06 band edges through the electrostatic potential in that middle, with spin–orbit coupling in the valence edge. It and the interface energy are means of the cell's two interfaces. The interface energy is against the bulk semiconductor and the strained contact, whose strain energy is the learned potential's, at the chemical potentials given, which are in the middle of any range that is left free, and against the pure element for any added atoms. That with no reservoir has each cell at the potentials that favour it least, of those that the two crystals allow with the difference between the two mixed elements held as given. A relaxation has settled once its forces are under 0.12 eV/Å and the next step promises under 0.03 eV, or once they are under 0.35 eV/Å and two steps have gained under 0.03 eV.", "check_against_measurements": {"summary": "The calculated electron barriers were compared with 84 published values, for cleanly laid metals and a few silicides on 16 semiconductors, and their difference between two semiconductors under one contact was 0.42 eV off (root mean square), or 0.38 eV without two partly finished cases. Diamond, SiC, GaN and ZnO were then set aside, as their barriers had been 0.6 to 1.2 eV off in separate checks of changing the contact, and on the other eleven it was 0.30 eV off, against 0.58 eV for predicting none, with barriers that were 0.16 eV too low on average, and nearly 0.4 eV on ZnS, ZnTe and CdTe. The difference between two contacts on one III–V crystal was worse than predicting none, and so was that between two nitrides or other such compounds on Si or Ge. On Ge, counting a later comparison, six of the seven contacts that were calculated under 0.35 eV measure 0.49 to 0.60. The ordered alloys, InAs, GaSb, AlSb, AlP, BP, BAs, BeTe, CdSe, the polar faces of CdS, compound contacts on any of these but Si and Ge, hole barriers, interface energies and the effect of changing the face are unchecked.", "properties": {"electron barrier": {"bar": "missed, with an error in a change of 0.42 eV, against a bar of 0.40 and 1.50 for predicting no change, once two partly finished cases are counted", "least_change_taken_as_resolved": "0.45 eV"}}, "failed": {"a barrier's change between two contacts on one III–V crystal": "an error in a change of 0.22 eV, against a bar of 0.40 and 0.17 for predicting no change", "a barrier's change between two nitrides or other such compounds on Si or Ge": "an error in a change of 0.36 eV, against a bar of 0.40 and 0.26 for predicting no change"}}, "notes": ["every interface is clean and at 0 K; the search lets the outer 3 to 4 Å of each crystal mix, which for a reactive metal can take up most or all of the contact, as that may be only 11 Å thick", "the search is short and can miss the lowest arrangement, and the barriers have no image lowering or band bending", "the k-mesh is shifted to leave out the zone's centre, so states at a band's very edge aren't sampled; a negative barrier means that the Fermi level lies in the band, and its size is rough", "VASP supplied the band edges' small steps from the k-mesh to the true extrema, and the spin–orbit shift", "the two mixed elements' chemical potentials differ as the energies of formation of CdSe and CdTe do, or as nearly as the contact allows", "Cd₂SeTe is an ordered crystal, which stands for the alloy with equal parts", "a parent compound's calculated gap is 0.2 to 0.4 eV too narrow, so this crystal's is probably narrower than the real alloy's"], "caution": "Some of these results are doubtful; see the notes after them.", "electron_barrier_eV": -0.35, "hole_barrier_eV": 1.45, "hse06_band_gap_eV": 1.1, "interface_energy_J_per_m2": -0.81, "interface_energy_with_no_reservoir_J_per_m2": -0.43, "values_are": "means over the cells", "cells_without_a_result": 0, "barrier_standard_error_eV": 0.15, "barrier_standard_error_is": "from the difference between a cell's two interfaces", "chemical_potentials_against_the_elements_eV": {"Cd": -0.55, "Se": -0.95, "Te": -0.55, "Mg": 0.0}, "cells": [{"contact_face": "(10-10)", "contact_strains_percent": [2.9, 0.0], "area_angstrom2": 101.3, "formula": "Cd44Mg60Se27Te26", "electron_barrier_eV": -0.43, "hole_barrier_eV": 1.52, "interface_energy_J_per_m2": -0.85, "rough_electron_barriers_at_the_semiconductors_upper_and_lower_faces_from_the_field_in_its_middle_eV": [-0.67, -0.19], "k_mesh": [4, 2, 1], "largest_force_eV_per_angstrom": 0.089, "relaxation_settled": true, "thickest_mixed_layer_angstrom": 5.9, "contact_atoms": 60, "contact_atoms_over_3.6_angstrom_from_the_semiconductors": 16, "structure_from_the_learned_potential": {"lattice_angstrom": [[4.5, 4.501, 0.0], [-13.501, 9.002, 0.0], [-1.098, -1.376, 44.539]], "species": ["Mg", "Mg", "Mg", "Mg", "Mg", "Mg", "Se", "Cd", "Te", "Mg", "Cd", "Mg", "Mg", "Mg", "Mg", "Mg", "Mg", "Cd", "Se", "Se", "Se", "Mg", "Se", "Mg", "Mg", "Mg", "Mg", "Cd", "Te", "Te", "Te", "Te", "Te", "Cd", "Cd", "Cd", "Cd", "Cd", "Se", "Se", "Se", "Se", "Se", "Cd", "Cd", "Cd", "Cd", "Cd", "Te", "Te", "Te", "Te", "Te", "Cd", "Cd", "Cd", "Cd", "Cd", "Se", "Se", "Se", "Se", "Se", "Cd", "Cd", "Cd", "Cd", "Cd", "Te", "Te", "Te", "Te", "Te", "Cd", "Cd", "Cd", "Cd", "Cd", "Se", "Se", "Se", "Se", "Se", "Cd", "Cd", "Cd", "Cd", "Cd", "Te", "Te", "Te", "Te", "Te", "Cd", "Cd", "Cd", "Cd", "Cd", "Se", "Se", "Se", "Se", "Se", "Mg", "Cd", "Mg", "Mg", "Cd", "Mg", "Mg", "Te", "Te", "Te", "Cd", "Te", "Se", "Mg", "Te", "Mg", "Mg", "Mg", "Mg", "Mg", "Mg", "Cd", "Cd", "Se", "Mg", "Mg", "Mg", "Mg", "Mg", "Mg", "Mg", "Mg", "Mg", "Mg", "Mg", "Mg", "Mg", "Mg", "Mg", "Mg", "Mg", "Mg", "Mg", "Mg", "Mg", "Mg", "Mg", "Mg", "Mg", "Mg", "Mg", "Mg", "Mg", "Mg"], "cartesian_positions_angstrom": [[-10.648, 8.197, -19.249], [-8.393, 10.352, -19.041], [-2.29, 8.858, -18.595], [-0.92, 2.919, -18.246], [-4.619, 6.708, -18.566], [1.435, 5.017, -18.27], [-8.276, 5.952, -17.067], [0.609, 1.348, -16.379], [-0.252, 6.748, -16.624], [-10.094, 11.335, -16.39], [-3.147, 5.404, -16.583], [-5.963, 5.91, -15.748], [-7.101, 11.633, -16.531], [-4.154, 8.364, -15.533], [-8.439, 8.571, -16.321], [-2.116, 2.111, -15.483], [0.156, 4.114, -15.235], [-10.763, 9.04, -14.744], [-6.5, 8.411, -14.404], [-2.237, 8.839, -13.87], [-2.134, 4.356, -13.954], [-8.904, 13.066, -13.885], [2.112, 4.757, -13.664], [-6.62, 10.932, -13.174], [-2.187, 6.589, -12.542], [-6.78, 6.565, -12.5], [-2.29, 2.405, -12.198], [-11.319, 10.518, -12.534], [-4.485, 6.743, -10.991], [-8.831, 11.28, -11.28], [-9.146, 6.755, -11.155], [-0.096, 6.786, -10.782], [0.062, 2.271, -10.816], [-4.55, 9.061, -9.334], [-9.0, 9.018, -9.4], [-4.564, 4.598, -9.165], [-8.94, 13.396, -9.294], [0.043, 4.527, -9.115], [-11.195, 8.998, -7.856], [-6.84, 4.52, -7.804], [-6.796, 9.007, -7.875], [2.336, 4.483, -7.796], [-2.272, 4.5, -7.781], [-6.75, 11.252, -6.324], [-2.25, 6.751, -6.324], [-6.75, 6.751, -6.324], [-11.251, 11.252, -6.324], [-2.25, 2.25, -6.324], [-9.0, 6.751, -4.631], [0.0, 6.751, -4.631], [-4.5, 6.751, -4.631], [-9.0, 11.252, -4.631], [0.0, 2.25, -4.631], [-9.0, 9.002, -2.94], [-4.5, 4.501, -2.94], [-4.5, 9.002, -2.94], [0.0, 0.0, -2.94], [0.0, 4.501, -2.94], [-11.251, 9.002, -1.47], [-6.75, 4.501, -1.47], [-6.75, 9.002, -1.47], [2.25, 4.501, -1.47], [-2.25, 4.501, -1.47], [-6.75, 11.252, 0.0], [-2.25, 6.751, 0.0], [-6.75, 6.751, 0.0], [-11.251, 11.252, 0.0], [-2.25, 2.25, 0.0], [-9.0, 6.751, 1.693], [0.0, 6.751, 1.693], [-4.5, 6.751, 1.693], [-9.0, 11.252, 1.693], [0.0, 2.25, 1.693], [-9.0, 9.002, 3.384], [-4.5, 4.501, 3.384], [-4.5, 9.002, 3.384], [0.0, 0.0, 3.384], [0.0, 4.501, 3.384], [-11.251, 9.002, 4.854], [-6.75, 4.501, 4.854], [-6.75, 9.002, 4.854], [2.25, 4.501, 4.854], [-2.25, 4.501, 4.854], [-6.75, 11.252, 6.324], [-2.25, 6.751, 6.324], [-6.75, 6.751, 6.324], [-11.251, 11.252, 6.324], [-2.25, 2.25, 6.324], [-9.01, 6.87, 7.969], [0.011, 6.51, 8.106], [-4.491, 6.837, 8.038], [-9.007, 11.272, 8.013], [0.0, 2.287, 8.13], [-5.041, 4.418, 9.218], [-4.694, 9.174, 9.622], [-9.093, 9.068, 9.714], [-13.42, 8.967, 9.72], [0.178, 4.381, 10.042], [-6.905, 4.717, 10.999], [-6.841, 9.154, 11.191], [2.497, 4.33, 11.461], [-11.229, 8.915, 11.296], [-1.649, 4.13, 12.067], [-6.425, 6.904, 12.306], [1.738, 2.085, 12.83], [-6.582, 11.253, 12.682], [-1.265, 1.756, 13.074], [-3.972, 5.575, 13.006], [-3.473, 8.342, 13.252], [-0.517, 5.281, 14.053], [-8.647, 6.484, 13.979], [-0.938, 7.994, 14.402], [-8.283, 11.021, 15.061], [1.007, 1.676, 15.464], [2.042, 5.154, 15.42], [-2.023, 4.769, 16.107], [-5.784, 10.021, 15.97], [-5.385, 7.363, 16.449], [-3.754, 2.944, 16.616], [-7.801, 12.578, 17.439], [-9.569, 9.82, 17.279], [-2.746, 6.979, 17.263], [-1.35, 1.024, 18.149], [0.04, 4.178, 17.515], [1.46, 1.895, 18.176], [-5.496, 4.51, 18.328], [-9.715, 7.173, 17.905], [-5.821, 7.639, 19.281], [-9.845, 11.6, 19.978], [-0.057, 6.447, 19.652], [-2.462, 4.202, 19.656], [-8.113, 5.468, 19.416], [-12.173, 9.256, 20.434], [-1.767, 1.155, 21.039], [-5.222, 5.108, 20.939], [-8.928, 8.511, 20.11], [0.522, 3.402, 20.619], [-2.958, 7.247, 20.579], [-6.831, 10.68, 19.924], [-3.641, 3.146, 22.53], [-7.341, 6.907, 22.183], [-11.211, 10.729, 22.946], [-1.391, 5.41, 22.501], [-5.077, 9.118, 22.108], [-9.016, 12.897, 22.982], [-0.748, 2.511, 23.561], [-4.382, 6.33, 23.42], [-8.157, 9.898, 22.73], [1.47, 4.73, 23.644], [-2.148, 8.514, 23.374], [-10.412, 7.654, 22.647], [-2.7, 4.426, 25.275], [-6.483, 8.247, 25.05], [-10.263, 11.943, 25.758], [-0.381, 6.776, 25.355], [-8.674, 6.018, 24.931], [-12.602, 9.754, 25.539]]}, "structure_relaxed_in_r2scan": {"lattice_angstrom": [[4.5, 4.501, 0.0], [-13.501, 9.002, 0.0], [-1.11, -1.428, 44.507]], "species": ["Mg", "Mg", "Mg", "Mg", "Mg", "Mg", "Se", "Cd", "Te", "Mg", "Cd", "Mg", "Mg", "Mg", "Mg", "Mg", "Mg", "Cd", "Se", "Se", "Se", "Mg", "Se", "Mg", "Mg", "Mg", "Mg", "Cd", "Te", "Te", "Te", "Te", "Te", "Cd", "Cd", "Cd", "Cd", "Cd", "Se", "Se", "Se", "Se", "Se", "Cd", "Cd", "Cd", "Cd", "Cd", "Te", "Te", "Te", "Te", "Te", "Cd", "Cd", "Cd", "Cd", "Cd", "Se", "Se", "Se", "Se", "Se", "Cd", "Cd", "Cd", "Cd", "Cd", "Te", "Te", "Te", "Te", "Te", "Cd", "Cd", "Cd", "Cd", "Cd", "Se", "Se", "Se", "Se", "Se", "Cd", "Cd", "Cd", "Cd", "Cd", "Te", "Te", "Te", "Te", "Te", "Cd", "Cd", "Cd", "Cd", "Cd", "Se", "Se", "Se", "Se", "Se", "Mg", "Cd", "Mg", "Mg", "Cd", "Mg", "Mg", "Te", "Te", "Te", "Cd", "Te", "Se", "Mg", "Te", "Mg", "Mg", "Mg", "Mg", "Mg", "Mg", "Cd", "Cd", "Se", "Mg", "Mg", "Mg", "Mg", "Mg", "Mg", "Mg", "Mg", "Mg", "Mg", "Mg", "Mg", "Mg", "Mg", "Mg", "Mg", "Mg", "Mg", "Mg", "Mg", "Mg", "Mg", "Mg", "Mg", "Mg", "Mg", "Mg", "Mg", "Mg", "Mg"], "cartesian_positions_angstrom": [[-10.624, 8.253, -19.263], [-8.39, 10.4, -19.038], [-2.294, 8.902, -18.606], [-0.936, 2.959, -18.245], [-4.608, 6.717, -18.533], [1.432, 5.029, -18.285], [-8.284, 5.953, -17.04], [0.627, 1.389, -16.409], [-0.2, 6.705, -16.578], [-10.088, 11.339, -16.425], [-3.071, 5.212, -16.643], [-5.921, 5.852, -15.778], [-7.127, 11.745, -16.579], [-4.175, 8.358, -15.518], [-8.374, 8.621, -16.413], [-2.055, 2.054, -15.471], [0.176, 4.079, -15.209], [-10.642, 9.01, -14.664], [-6.532, 8.458, -14.376], [-2.257, 8.846, -13.853], [-2.117, 4.333, -13.902], [-8.854, 13.229, -14.001], [2.133, 4.71, -13.613], [-6.68, 10.961, -13.168], [-2.197, 6.592, -12.584], [-6.812, 6.58, -12.536], [-2.293, 2.378, -12.195], [-11.325, 10.595, -12.549], [-4.504, 6.738, -10.98], [-8.858, 11.24, -11.176], [-9.163, 6.749, -11.115], [-0.113, 6.778, -10.759], [0.05, 2.263, -10.765], [-4.553, 9.054, -9.344], [-8.999, 9.019, -9.39], [-4.57, 4.594, -9.179], [-8.932, 13.373, -9.295], [0.041, 4.52, -9.114], [-11.192, 8.993, -7.8], [-6.841, 4.517, -7.774], [-6.784, 8.998, -7.826], [2.333, 4.487, -7.758], [-2.284, 4.503, -7.749], [-6.75, 11.252, -6.324], [-2.25, 6.751, -6.324], [-6.75, 6.751, -6.324], [-11.251, 11.252, -6.324], [-2.25, 2.25, -6.324], [-9.0, 6.751, -4.631], [0.0, 6.751, -4.631], [-4.5, 6.751, -4.631], [-9.0, 11.252, -4.631], [0.0, 2.25, -4.631], [-9.0, 9.002, -2.94], [-4.5, 4.501, -2.94], [-4.5, 9.002, -2.94], [0.0, 0.0, -2.94], [0.0, 4.501, -2.94], [-11.251, 9.002, -1.47], [-6.75, 4.501, -1.47], [-6.75, 9.002, -1.47], [2.25, 4.501, -1.47], [-2.25, 4.501, -1.47], [-6.75, 11.252, 0.0], [-2.25, 6.751, 0.0], [-6.75, 6.751, 0.0], [-11.251, 11.252, 0.0], [-2.25, 2.25, 0.0], [-9.0, 6.751, 1.693], [0.0, 6.751, 1.693], [-4.5, 6.751, 1.693], [-9.0, 11.252, 1.693], [0.0, 2.25, 1.693], [-9.0, 9.002, 3.384], [-4.5, 4.501, 3.384], [-4.5, 9.002, 3.384], [0.0, 0.0, 3.384], [0.0, 4.501, 3.384], [-11.251, 9.002, 4.854], [-6.75, 4.501, 4.854], [-6.75, 9.002, 4.854], [2.25, 4.501, 4.854], [-2.25, 4.501, 4.854], [-6.75, 11.252, 6.324], [-2.25, 6.751, 6.324], [-6.75, 6.751, 6.324], [-11.251, 11.252, 6.324], [-2.25, 2.25, 6.324], [-9.009, 6.866, 7.952], [0.013, 6.523, 8.088], [-4.49, 6.82, 8.026], [-9.001, 11.261, 7.996], [0.006, 2.286, 8.095], [-5.027, 4.412, 9.28], [-4.671, 9.167, 9.642], [-9.077, 9.055, 9.739], [-13.407, 8.97, 9.724], [0.181, 4.382, 10.057], [-6.901, 4.735, 11.007], [-6.819, 9.163, 11.173], [2.512, 4.328, 11.402], [-11.22, 8.92, 11.27], [-1.643, 4.133, 12.028], [-6.434, 6.915, 12.327], [1.684, 2.107, 12.824], [-6.589, 11.262, 12.688], [-1.334, 1.759, 13.019], [-3.95, 5.579, 12.976], [-3.455, 8.357, 13.323], [-0.499, 5.256, 14.048], [-8.644, 6.515, 13.948], [-0.874, 7.97, 14.279], [-8.268, 11.017, 15.03], [1.053, 1.683, 15.49], [2.085, 5.15, 15.374], [-2.041, 4.78, 16.062], [-5.767, 10.038, 15.966], [-5.306, 7.38, 16.387], [-3.774, 2.953, 16.609], [-7.813, 12.587, 17.442], [-9.574, 9.864, 17.28], [-2.729, 6.925, 17.401], [-1.44, 1.024, 18.186], [-0.05, 4.217, 17.591], [1.43, 1.955, 18.183], [-5.545, 4.586, 18.224], [-9.728, 7.215, 17.864], [-5.834, 7.667, 19.267], [-9.863, 11.64, 20.021], [-0.063, 6.484, 19.676], [-2.457, 4.2, 19.771], [-8.133, 5.464, 19.459], [-12.177, 9.277, 20.423], [-1.756, 1.202, 21.055], [-5.269, 5.049, 20.902], [-8.918, 8.499, 20.11], [0.524, 3.434, 20.686], [-3.002, 7.218, 20.658], [-6.805, 10.706, 19.93], [-3.646, 3.16, 22.553], [-7.325, 6.896, 22.189], [-11.234, 10.717, 22.949], [-1.4, 5.406, 22.563], [-5.088, 9.098, 22.162], [-9.02, 12.885, 22.937], [-0.75, 2.502, 23.561], [-4.371, 6.286, 23.372], [-8.137, 9.87, 22.754], [1.466, 4.718, 23.607], [-2.161, 8.49, 23.348], [-10.428, 7.642, 22.62], [-2.679, 4.418, 25.31], [-6.465, 8.225, 25.039], [-10.258, 11.922, 25.714], [-0.415, 6.719, 25.339], [-8.665, 6.007, 24.933], [-12.618, 9.727, 25.5]]}}, {"contact_face": "(10-10)", "contact_strains_percent": [6.3, -3.1], "area_angstrom2": 101.3, "formula": "Cd45Mg57Se28Te26", "electron_barrier_eV": -0.38, "hole_barrier_eV": 1.48, "interface_energy_J_per_m2": -0.93, "rough_electron_barriers_at_the_semiconductors_upper_and_lower_faces_from_the_field_in_its_middle_eV": [-0.84, 0.08], "k_mesh": [4, 2, 1], "largest_force_eV_per_angstrom": 0.064, "relaxation_settled": true, "thickest_mixed_layer_angstrom": 5.6, "contact_atoms": 57, "contact_atoms_over_3.6_angstrom_from_the_semiconductors": 15, "structure_from_the_learned_potential": {"lattice_angstrom": [[4.5, 4.501, 0.0], [-13.501, 9.002, 0.0], [0.301, 3.173, 44.414]], "species": ["Mg", "Mg", "Mg", "Mg", "Mg", "Mg", "Se", "Cd", "Cd", "Mg", "Mg", "Mg", "Se", "Se", "Cd", "Mg", "Mg", "Mg", "Te", "Se", "Se", "Se", "Cd", "Mg", "Mg", "Mg", "Cd", "Te", "Te", "Te", "Te", "Te", "Cd", "Cd", "Cd", "Cd", "Cd", "Se", "Se", "Se", "Se", "Se", "Cd", "Cd", "Cd", "Cd", "Cd", "Te", "Te", "Te", "Te", "Te", "Cd", "Cd", "Cd", "Cd", "Cd", "Se", "Se", "Se", "Se", "Se", "Cd", "Cd", "Cd", "Cd", "Cd", "Te", "Te", "Te", "Te", "Te", "Cd", "Cd", "Cd", "Cd", "Cd", "Se", "Se", "Se", "Se", "Se", "Cd", "Cd", "Cd", "Cd", "Cd", "Te", "Te", "Te", "Te", "Te", "Cd", "Cd", "Cd", "Cd", "Cd", "Se", "Se", "Se", "Se", "Se", "Mg", "Mg", "Mg", "Mg", "Mg", "Se", "Mg", "Mg", "Te", "Se", "Te", "Te", "Cd", "Mg", "Mg", "Mg", "Cd", "Cd", "Mg", "Cd", "Cd", "Mg", "Te", "Te", "Mg", "Mg", "Mg", "Mg", "Mg", "Mg", "Mg", "Mg", "Mg", "Mg", "Mg", "Mg", "Mg", "Mg", "Mg", "Mg", "Mg", "Mg", "Mg", "Mg", "Mg", "Mg", "Mg", "Mg", "Mg", "Mg", "Mg", "Mg", "Mg", "Mg"], "cartesian_positions_angstrom": [[-8.96, 8.347, -19.049], [-2.866, 6.962, -18.073], [-9.762, 11.193, -18.54], [2.886, 5.214, -18.297], [-2.414, 3.806, -18.005], [-8.178, 5.477, -18.246], [0.626, 1.449, -17.095], [-11.06, 7.494, -17.309], [-5.146, 6.209, -16.608], [-6.988, 8.674, -16.593], [0.297, 4.076, -16.297], [-0.604, 7.732, -15.995], [-8.767, 10.83, -16.111], [-8.855, 6.781, -15.893], [-2.5, 5.045, -15.374], [4.566, 4.277, -15.146], [-4.197, 8.665, -15.162], [-9.077, 8.915, -14.339], [2.032, 4.714, -14.207], [-2.0, 8.804, -13.932], [-6.529, 8.874, -13.802], [-11.437, 9.031, -13.574], [-2.421, 3.259, -12.998], [-6.562, 6.534, -12.561], [-2.149, 6.524, -12.629], [2.043, 2.431, -12.498], [-6.742, 11.166, -12.232], [-0.276, 2.371, -11.079], [0.098, 6.752, -11.066], [-8.812, 6.729, -10.915], [-4.365, 6.673, -10.949], [-9.17, 11.241, -10.9], [-0.068, 0.136, -9.346], [0.02, 4.523, -9.299], [-4.455, 8.927, -9.248], [-4.481, 4.4, -9.256], [-9.025, 8.99, -9.187], [-11.319, 9.0, -7.836], [-6.723, 4.497, -7.793], [-6.73, 9.003, -7.819], [2.238, 4.501, -7.809], [-2.229, 4.505, -7.804], [-6.75, 11.252, -6.324], [-2.25, 6.751, -6.324], [-6.75, 6.751, -6.324], [-11.251, 11.252, -6.324], [-2.25, 2.25, -6.324], [-9.0, 6.751, -4.631], [0.0, 6.751, -4.631], [-4.5, 6.751, -4.631], [-9.0, 11.252, -4.631], [0.0, 2.25, -4.631], [-9.0, 9.002, -2.94], [-4.5, 4.501, -2.94], [-4.5, 9.002, -2.94], [0.0, 0.0, -2.94], [0.0, 4.501, -2.94], [-11.251, 9.002, -1.47], [-6.75, 4.501, -1.47], [-6.75, 9.002, -1.47], [2.25, 4.501, -1.47], [-2.25, 4.501, -1.47], [-6.75, 11.252, 0.0], [-2.25, 6.751, 0.0], [-6.75, 6.751, 0.0], [-11.251, 11.252, 0.0], [-2.25, 2.25, 0.0], [-9.0, 6.751, 1.693], [0.0, 6.751, 1.693], [-4.5, 6.751, 1.693], [-9.0, 11.252, 1.693], [0.0, 2.25, 1.693], [-9.0, 9.002, 3.384], [-4.5, 4.501, 3.384], [-4.5, 9.002, 3.384], [0.0, 0.0, 3.384], [0.0, 4.501, 3.384], [-11.251, 9.002, 4.854], [-6.75, 4.501, 4.854], [-6.75, 9.002, 4.854], [2.25, 4.501, 4.854], [-2.25, 4.501, 4.854], [-6.75, 11.252, 6.324], [-2.25, 6.751, 6.324], [-6.75, 6.751, 6.324], [-11.251, 11.252, 6.324], [-2.25, 2.25, 6.324], [-9.0, 6.673, 8.044], [-0.014, 6.72, 8.054], [-4.515, 6.72, 8.056], [-8.994, 11.391, 8.1], [0.002, 2.251, 8.083], [-0.836, 4.497, 9.465], [-8.907, 9.024, 9.499], [-4.693, 4.464, 9.694], [-13.292, 9.1, 9.856], [-4.519, 8.948, 9.742], [-10.945, 8.712, 11.272], [-2.323, 8.858, 11.285], [-2.589, 4.432, 11.352], [-6.802, 8.767, 11.331], [3.19, 5.292, 12.045], [-2.386, 6.652, 12.657], [-6.635, 6.479, 12.683], [-9.006, 9.19, 12.852], [-12.586, 9.227, 13.184], [-1.242, 3.074, 13.378], [-0.655, 5.497, 14.178], [1.795, 4.698, 14.16], [-5.806, 9.651, 13.653], [-4.539, 7.187, 14.315], [1.261, 2.244, 14.698], [-8.584, 7.069, 14.624], [-8.15, 11.256, 14.532], [-1.632, 1.856, 16.232], [-1.632, 5.558, 16.586], [-10.365, 10.849, 16.445], [-10.73, 7.355, 16.734], [-3.977, 3.357, 17.107], [-4.466, 6.155, 17.232], [-7.41, 6.616, 17.624], [-5.321, 8.986, 17.298], [-8.268, 9.357, 17.849], [-2.307, 8.166, 18.024], [-9.196, 13.163, 17.834], [-0.203, 3.692, 18.195], [0.73, 6.225, 19.6], [-10.802, 9.234, 19.36], [-4.36, 4.696, 19.838], [-5.501, 10.706, 19.566], [2.161, 3.38, 19.638], [-4.908, 7.626, 19.852], [-7.21, 5.419, 20.743], [-7.814, 8.364, 20.511], [-8.453, 11.386, 20.187], [-0.37, 1.25, 20.305], [-1.492, 4.058, 20.737], [-2.075, 6.999, 20.928], [-5.289, 9.182, 22.466], [-10.526, 7.667, 22.152], [-11.27, 10.735, 22.098], [1.39, 4.813, 22.304], [-3.922, 3.256, 22.555], [-4.642, 6.191, 22.669], [-7.607, 7.027, 23.444], [-8.287, 9.944, 23.004], [-9.071, 13.012, 22.841], [-0.813, 2.495, 23.294], [-1.634, 5.495, 23.563], [-2.362, 8.524, 23.644], [-5.61, 10.735, 25.154], [-10.888, 9.145, 24.718], [1.796, 3.216, 24.912], [1.039, 6.262, 25.152], [-4.219, 4.684, 25.561], [-4.978, 7.727, 25.368]]}, "structure_relaxed_in_r2scan": {"lattice_angstrom": [[4.5, 4.501, 0.0], [-13.501, 9.002, 0.0], [0.362, 3.256, 44.332]], "species": ["Mg", "Mg", "Mg", "Mg", "Mg", "Mg", "Se", "Cd", "Cd", "Mg", "Mg", "Mg", "Se", "Se", "Cd", "Mg", "Mg", "Mg", "Te", "Se", "Se", "Se", "Cd", "Mg", "Mg", "Mg", "Cd", "Te", "Te", "Te", "Te", "Te", "Cd", "Cd", "Cd", "Cd", "Cd", "Se", "Se", "Se", "Se", "Se", "Cd", "Cd", "Cd", "Cd", "Cd", "Te", "Te", "Te", "Te", "Te", "Cd", "Cd", "Cd", "Cd", "Cd", "Se", "Se", "Se", "Se", "Se", "Cd", "Cd", "Cd", "Cd", "Cd", "Te", "Te", "Te", "Te", "Te", "Cd", "Cd", "Cd", "Cd", "Cd", "Se", "Se", "Se", "Se", "Se", "Cd", "Cd", "Cd", "Cd", "Cd", "Te", "Te", "Te", "Te", "Te", "Cd", "Cd", "Cd", "Cd", "Cd", "Se", "Se", "Se", "Se", "Se", "Mg", "Mg", "Mg", "Mg", "Mg", "Se", "Mg", "Mg", "Te", "Se", "Te", "Te", "Cd", "Mg", "Mg", "Mg", "Cd", "Cd", "Mg", "Cd", "Cd", "Mg", "Te", "Te", "Mg", "Mg", "Mg", "Mg", "Mg", "Mg", "Mg", "Mg", "Mg", "Mg", "Mg", "Mg", "Mg", "Mg", "Mg", "Mg", "Mg", "Mg", "Mg", "Mg", "Mg", "Mg", "Mg", "Mg", "Mg", "Mg", "Mg", "Mg", "Mg", "Mg"], "cartesian_positions_angstrom": [[-8.949, 8.304, -18.962], [-2.848, 6.901, -18.048], [-9.851, 11.14, -18.44], [2.867, 5.174, -18.28], [-2.435, 3.749, -17.957], [-8.2, 5.429, -18.228], [0.649, 1.41, -17.127], [-11.093, 7.375, -17.309], [-5.123, 6.203, -16.498], [-6.943, 8.623, -16.576], [0.288, 4.109, -16.287], [-0.518, 7.678, -15.818], [-8.791, 10.844, -16.054], [-8.871, 6.759, -15.907], [-2.446, 5.163, -15.382], [4.598, 4.275, -15.136], [-4.208, 8.636, -15.089], [-9.085, 8.883, -14.374], [2.061, 4.648, -14.173], [-1.996, 8.963, -13.908], [-6.567, 8.906, -13.743], [-11.423, 9.032, -13.541], [-2.496, 3.209, -13.211], [-6.571, 6.606, -12.5], [-2.112, 6.601, -12.744], [2.042, 2.405, -12.458], [-6.766, 11.173, -12.236], [-0.312, 2.365, -11.064], [0.102, 6.762, -11.075], [-8.844, 6.742, -10.852], [-4.307, 6.688, -10.942], [-9.168, 11.262, -10.831], [-0.071, 0.172, -9.327], [0.014, 4.534, -9.33], [-4.44, 8.915, -9.242], [-4.469, 4.401, -9.286], [-9.029, 9.002, -9.162], [-11.323, 9.004, -7.789], [-6.705, 4.5, -7.764], [-6.718, 9.002, -7.784], [2.225, 4.506, -7.777], [-2.228, 4.506, -7.774], [-6.75, 11.252, -6.324], [-2.25, 6.751, -6.324], [-6.75, 6.751, -6.324], [-11.251, 11.252, -6.324], [-2.25, 2.25, -6.324], [-9.0, 6.751, -4.631], [0.0, 6.751, -4.631], [-4.5, 6.751, -4.631], [-9.0, 11.252, -4.631], [0.0, 2.25, -4.631], [-9.0, 9.002, -2.94], [-4.5, 4.501, -2.94], [-4.5, 9.002, -2.94], [0.0, 0.0, -2.94], [0.0, 4.501, -2.94], [-11.251, 9.002, -1.47], [-6.75, 4.501, -1.47], [-6.75, 9.002, -1.47], [2.25, 4.501, -1.47], [-2.25, 4.501, -1.47], [-6.75, 11.252, 0.0], [-2.25, 6.751, 0.0], [-6.75, 6.751, 0.0], [-11.251, 11.252, 0.0], [-2.25, 2.25, 0.0], [-9.0, 6.751, 1.693], [0.0, 6.751, 1.693], [-4.5, 6.751, 1.693], [-9.0, 11.252, 1.693], [0.0, 2.25, 1.693], [-9.0, 9.002, 3.384], [-4.5, 4.501, 3.384], [-4.5, 9.002, 3.384], [0.0, 0.0, 3.384], [0.0, 4.501, 3.384], [-11.251, 9.002, 4.854], [-6.75, 4.501, 4.854], [-6.75, 9.002, 4.854], [2.25, 4.501, 4.854], [-2.25, 4.501, 4.854], [-6.75, 11.252, 6.324], [-2.25, 6.751, 6.324], [-6.75, 6.751, 6.324], [-11.251, 11.252, 6.324], [-2.25, 2.25, 6.324], [-8.996, 6.688, 8.023], [-0.01, 6.749, 8.026], [-4.514, 6.738, 8.029], [-8.996, 11.407, 8.072], [0.007, 2.257, 8.05], [-0.798, 4.514, 9.457], [-8.908, 9.043, 9.515], [-4.636, 4.495, 9.733], [-13.333, 9.121, 9.891], [-4.511, 8.963, 9.768], [-10.962, 8.696, 11.218], [-2.294, 8.828, 11.26], [-2.535, 4.409, 11.319], [-6.789, 8.764, 11.277], [3.185, 5.288, 12.042], [-2.373, 6.605, 12.656], [-6.637, 6.475, 12.637], [-9.049, 9.214, 12.824], [-12.599, 9.176, 13.176], [-1.147, 2.894, 13.652], [-0.713, 5.398, 14.216], [1.766, 4.662, 14.121], [-5.855, 9.649, 13.645], [-4.551, 7.205, 14.258], [1.353, 2.191, 14.655], [-8.61, 7.076, 14.511], [-8.146, 11.222, 14.519], [-1.884, 1.733, 16.37], [-1.59, 5.587, 16.66], [-10.366, 10.784, 16.508], [-10.622, 7.328, 16.774], [-4.06, 3.39, 17.16], [-4.475, 6.184, 17.194], [-7.378, 6.625, 17.836], [-5.306, 8.989, 17.318], [-8.151, 9.38, 17.896], [-2.381, 8.189, 18.124], [-9.199, 13.1, 17.846], [-0.27, 3.6, 18.196], [0.703, 6.2, 19.48], [-10.742, 9.214, 19.377], [-4.417, 4.724, 19.874], [-5.458, 10.673, 19.638], [2.121, 3.346, 19.62], [-4.916, 7.648, 19.902], [-7.205, 5.432, 20.8], [-7.787, 8.379, 20.561], [-8.436, 11.4, 20.219], [-0.43, 1.213, 20.309], [-1.524, 4.046, 20.708], [-2.08, 6.997, 20.915], [-5.289, 9.198, 22.508], [-10.53, 7.666, 22.161], [-11.305, 10.734, 22.111], [1.365, 4.832, 22.258], [-3.942, 3.289, 22.546], [-4.634, 6.219, 22.689], [-7.586, 7.042, 23.461], [-8.309, 9.966, 23.026], [-9.105, 13.005, 22.862], [-0.809, 2.503, 23.272], [-1.643, 5.509, 23.498], [-2.353, 8.511, 23.627], [-5.561, 10.767, 25.162], [-10.894, 9.139, 24.651], [1.848, 3.229, 24.841], [1.058, 6.318, 25.084], [-4.162, 4.759, 25.464], [-4.924, 7.782, 25.39]]}}, {"contact_face": "(10-10)", "contact_strains_percent": [5.4, -2.3], "area_angstrom2": 101.3, "formula": "Cd45Mg64Se28Te25", "electron_barrier_eV": -0.32, "hole_barrier_eV": 1.41, "interface_energy_J_per_m2": -0.76, "rough_electron_barriers_at_the_semiconductors_upper_and_lower_faces_from_the_field_in_its_middle_eV": [-0.1, -0.54], "k_mesh": [4, 4, 1], "largest_force_eV_per_angstrom": 0.071, "relaxation_settled": true, "thickest_mixed_layer_angstrom": 4.7, "contact_atoms": 64, "contact_atoms_over_3.6_angstrom_from_the_semiconductors": 26, "structure_from_the_learned_potential": {"lattice_angstrom": [[-9.0, 4.501, 0.0], [-4.5, -9.002, 0.0], [-1.303, 3.771, 45.66]], "species": ["Mg", "Mg", "Mg", "Mg", "Mg", "Mg", "Se", "Cd", "Cd", "Se", "Mg", "Se", "Mg", "Mg", "Mg", "Mg", "Cd", "Mg", "Se", "Se", "Se", "Se", "Cd", "Mg", "Mg", "Mg", "Cd", "Te", "Te", "Te", "Te", "Te", "Cd", "Cd", "Cd", "Cd", "Cd", "Se", "Se", "Se", "Se", "Se", "Cd", "Cd", "Cd", "Cd", "Cd", "Te", "Te", "Te", "Te", "Te", "Cd", "Cd", "Cd", "Cd", "Cd", "Se", "Se", "Se", "Se", "Se", "Cd", "Cd", "Cd", "Cd", "Cd", "Te", "Te", "Te", "Te", "Te", "Cd", "Cd", "Cd", "Cd", "Cd", "Se", "Se", "Se", "Se", "Se", "Cd", "Cd", "Cd", "Cd", "Cd", "Te", "Te", "Te", "Te", "Te", "Cd", "Cd", "Cd", "Cd", "Cd", "Se", "Se", "Se", "Se", "Se", "Mg", "Mg", "Cd", "Mg", "Se", "Cd", "Te", "Mg", "Te", "Te", "Te", "Mg", "Cd", "Mg", "Mg", "Cd", "Cd", "Te", "Mg", "Mg", "Mg", "Mg", "Mg", "Mg", "Mg", "Mg", "Mg", "Mg", "Mg", "Mg", "Mg", "Mg", "Mg", "Mg", "Mg", "Mg", "Mg", "Mg", "Mg", "Mg", "Mg", "Mg", "Mg", "Mg", "Mg", "Mg", "Mg", "Mg", "Mg", "Mg", "Mg", "Mg", "Mg", "Mg", "Mg", "Mg", "Mg", "Mg", "Mg", "Mg"], "cartesian_positions_angstrom": [[-9.166, -0.61, -19.095], [-5.52, -8.056, -18.849], [-8.512, -6.625, -18.814], [-11.443, -4.975, -18.536], [-6.344, -2.032, -18.478], [-3.081, -3.858, -18.424], [-4.081, -1.872, -17.084], [-4.242, -6.209, -17.108], [-10.343, -2.336, -17.076], [-8.429, 2.358, -16.839], [-8.086, -4.041, -16.48], [-8.722, -6.705, -16.203], [-8.392, -0.361, -16.129], [-13.418, -4.287, -15.824], [-4.152, -0.152, -15.257], [-6.282, -6.414, -15.201], [-2.588, -4.955, -15.142], [-6.544, 2.304, -15.04], [-6.565, -0.146, -14.268], [-11.376, -4.35, -14.127], [-1.896, 0.267, -13.942], [-7.031, -4.231, -13.99], [-2.053, -3.447, -12.87], [-9.268, -4.394, -12.699], [-6.68, -2.073, -12.507], [-13.262, -4.566, -12.453], [-6.755, -6.766, -11.742], [-4.293, -2.238, -11.169], [-8.955, 2.116, -11.076], [-9.062, -2.162, -11.072], [-4.87, 2.307, -11.066], [-4.167, -6.741, -10.932], [-4.494, -0.103, -9.33], [-9.01, -4.423, -9.26], [-4.518, -4.312, -9.275], [-9.033, 4.38, -9.217], [-9.001, -0.003, -9.153], [-11.26, -4.508, -7.814], [-11.274, 0.006, -7.816], [-6.75, -4.502, -7.848], [-6.714, -0.008, -7.84], [-2.288, 0.012, -7.838], [-6.75, 2.25, -6.324], [-11.251, -2.25, -6.324], [-6.75, -6.751, -6.324], [-6.75, -2.25, -6.324], [-2.25, -2.25, -6.324], [-4.5, 2.25, -4.631], [-9.0, -2.25, -4.631], [-4.5, -6.751, -4.631], [-4.5, -2.25, -4.631], [-9.0, 2.25, -4.631], [-9.0, -4.501, -2.94], [-9.0, 0.0, -2.94], [-4.5, -4.501, -2.94], [-4.5, 0.0, -2.94], [0.0, 0.0, -2.94], [-11.251, -4.501, -1.47], [-11.251, 0.0, -1.47], [-6.75, -4.501, -1.47], [-6.75, 0.0, -1.47], [-2.25, 0.0, -1.47], [-6.75, 2.25, 0.0], [-11.251, -2.25, 0.0], [-6.75, -6.751, 0.0], [-6.75, -2.25, 0.0], [-2.25, -2.25, 0.0], [-4.5, 2.25, 1.693], [-9.0, -2.25, 1.693], [-4.5, -6.751, 1.693], [-4.5, -2.25, 1.693], [-9.0, 2.25, 1.693], [-9.0, -4.501, 3.384], [-9.0, 0.0, 3.384], [-4.5, -4.501, 3.384], [-4.5, 0.0, 3.384], [0.0, 0.0, 3.384], [-11.251, -4.501, 4.854], [-11.251, 0.0, 4.854], [-6.75, -4.501, 4.854], [-6.75, 0.0, 4.854], [-2.25, 0.0, 4.854], [-6.75, 2.25, 6.324], [-11.251, -2.25, 6.324], [-6.75, -6.751, 6.324], [-6.75, -2.25, 6.324], [-2.25, -2.25, 6.324], [-4.481, 2.193, 8.021], [-9.009, -2.148, 8.023], [-4.512, -6.794, 8.073], [-4.482, -2.283, 8.001], [-9.025, 2.256, 8.048], [-8.917, -4.473, 9.532], [-4.378, -4.504, 9.689], [-4.424, -0.078, 9.698], [-9.126, 0.073, 9.797], [-0.062, -0.052, 9.78], [-11.158, -4.608, 11.026], [-6.734, -0.067, 11.071], [-6.699, -4.299, 11.115], [-2.322, -4.525, 11.372], [-2.317, 0.041, 11.387], [-6.638, -6.53, 12.264], [-11.198, -2.415, 12.35], [-6.292, 2.184, 12.424], [-6.981, -2.148, 12.573], [-9.171, -2.393, 13.908], [-3.11, -3.82, 14.09], [-4.48, -7.27, 13.946], [-2.789, -0.096, 14.02], [-8.526, -6.529, 14.36], [-8.093, 1.816, 14.534], [-5.135, -1.725, 14.64], [-9.768, -0.283, 15.274], [-12.185, -4.657, 15.854], [-5.857, 0.847, 15.912], [-3.878, -5.728, 16.19], [-6.886, -4.632, 16.351], [-9.663, -3.115, 16.532], [-1.784, -1.051, 16.624], [-5.702, -2.125, 17.617], [-2.588, -3.582, 17.99], [-8.021, -6.653, 18.148], [-8.626, -0.704, 18.181], [-4.963, -8.073, 18.26], [-10.801, -5.168, 18.277], [-5.274, -5.091, 18.824], [-8.907, 2.318, 18.79], [-11.34, -2.074, 18.838], [-6.05, 0.811, 18.934], [-8.177, -3.653, 18.949], [-3.291, -0.554, 18.956], [-12.43, -4.383, 20.829], [-10.191, 0.171, 20.757], [-9.39, -5.867, 20.878], [-7.131, -1.415, 20.798], [-6.47, -7.35, 20.841], [-4.211, -2.855, 20.693], [-7.504, 1.595, 21.557], [-9.817, -2.838, 21.509], [-4.601, 0.159, 21.649], [-6.763, -4.381, 21.611], [-1.567, -1.35, 21.452], [-3.805, -5.857, 21.564], [-10.884, -5.12, 23.515], [-8.668, -0.634, 23.478], [-7.933, -6.571, 23.549], [-5.708, -2.122, 23.5], [-4.942, -8.155, 23.512], [-2.655, -3.56, 23.45], [-6.063, 0.881, 24.388], [-8.33, -3.566, 24.246], [-3.129, -0.526, 24.227], [-5.243, -5.155, 24.288], [-8.96, 2.344, 24.13], [-11.356, -2.073, 24.288], [-9.376, -5.895, 26.261], [-7.21, -1.269, 26.335], [-6.377, -7.329, 26.211], [-4.161, -2.861, 26.028], [-12.393, -4.352, 26.12], [-10.125, 0.148, 26.173]]}, "structure_relaxed_in_r2scan": {"lattice_angstrom": [[-9.0, 4.501, 0.0], [-4.5, -9.002, 0.0], [-1.338, 3.789, 45.705]], "species": ["Mg", "Mg", "Mg", "Mg", "Mg", "Mg", "Se", "Cd", "Cd", "Se", "Mg", "Se", "Mg", "Mg", "Mg", "Mg", "Cd", "Mg", "Se", "Se", "Se", "Se", "Cd", "Mg", "Mg", "Mg", "Cd", "Te", "Te", "Te", "Te", "Te", "Cd", "Cd", "Cd", "Cd", "Cd", "Se", "Se", "Se", "Se", "Se", "Cd", "Cd", "Cd", "Cd", "Cd", "Te", "Te", "Te", "Te", "Te", "Cd", "Cd", "Cd", "Cd", "Cd", "Se", "Se", "Se", "Se", "Se", "Cd", "Cd", "Cd", "Cd", "Cd", "Te", "Te", "Te", "Te", "Te", "Cd", "Cd", "Cd", "Cd", "Cd", "Se", "Se", "Se", "Se", "Se", "Cd", "Cd", "Cd", "Cd", "Cd", "Te", "Te", "Te", "Te", "Te", "Cd", "Cd", "Cd", "Cd", "Cd", "Se", "Se", "Se", "Se", "Se", "Mg", "Mg", "Cd", "Mg", "Se", "Cd", "Te", "Mg", "Te", "Te", "Te", "Mg", "Cd", "Mg", "Mg", "Cd", "Cd", "Te", "Mg", "Mg", "Mg", "Mg", "Mg", "Mg", "Mg", "Mg", "Mg", "Mg", "Mg", "Mg", "Mg", "Mg", "Mg", "Mg", "Mg", "Mg", "Mg", "Mg", "Mg", "Mg", "Mg", "Mg", "Mg", "Mg", "Mg", "Mg", "Mg", "Mg", "Mg", "Mg", "Mg", "Mg", "Mg", "Mg", "Mg", "Mg", "Mg", "Mg", "Mg", "Mg"], "cartesian_positions_angstrom": [[-9.138, -0.619, -19.092], [-5.497, -8.083, -18.845], [-8.486, -6.669, -18.776], [-11.421, -5.006, -18.504], [-6.318, -2.068, -18.458], [-3.076, -3.849, -18.483], [-4.071, -1.915, -17.05], [-4.251, -6.193, -17.134], [-10.313, -2.37, -17.074], [-8.417, 2.363, -16.802], [-8.097, -4.04, -16.466], [-8.754, -6.698, -16.158], [-8.423, -0.374, -16.108], [-13.381, -4.251, -15.857], [-4.164, -0.156, -15.255], [-6.276, -6.402, -15.289], [-2.612, -5.01, -15.153], [-6.565, 2.292, -14.993], [-6.571, -0.168, -14.252], [-11.399, -4.361, -14.075], [-1.903, 0.29, -13.939], [-7.026, -4.301, -13.887], [-2.039, -3.457, -12.899], [-9.304, -4.371, -12.702], [-6.661, -2.09, -12.516], [-13.302, -4.553, -12.456], [-6.746, -6.637, -11.962], [-4.278, -2.238, -11.132], [-8.966, 2.138, -11.028], [-9.032, -2.167, -11.016], [-4.828, 2.314, -11.03], [-4.213, -6.731, -10.884], [-4.503, -0.086, -9.341], [-8.991, -4.44, -9.258], [-4.52, -4.321, -9.273], [-9.051, 4.403, -9.216], [-9.003, 0.012, -9.152], [-11.254, -4.502, -7.791], [-11.276, 0.008, -7.786], [-6.742, -4.498, -7.809], [-6.718, -0.005, -7.807], [-2.303, 0.009, -7.801], [-6.75, 2.25, -6.324], [-11.251, -2.25, -6.324], [-6.75, -6.751, -6.324], [-6.75, -2.25, -6.324], [-2.25, -2.25, -6.324], [-4.5, 2.25, -4.631], [-9.0, -2.25, -4.631], [-4.5, -6.751, -4.631], [-4.5, -2.25, -4.631], [-9.0, 2.25, -4.631], [-9.0, -4.501, -2.94], [-9.0, 0.0, -2.94], [-4.5, -4.501, -2.94], [-4.5, 0.0, -2.94], [0.0, 0.0, -2.94], [-11.251, -4.501, -1.47], [-11.251, 0.0, -1.47], [-6.75, -4.501, -1.47], [-6.75, 0.0, -1.47], [-2.25, 0.0, -1.47], [-6.75, 2.25, 0.0], [-11.251, -2.25, 0.0], [-6.75, -6.751, 0.0], [-6.75, -2.25, 0.0], [-2.25, -2.25, 0.0], [-4.5, 2.25, 1.693], [-9.0, -2.25, 1.693], [-4.5, -6.751, 1.693], [-4.5, -2.25, 1.693], [-9.0, 2.25, 1.693], [-9.0, -4.501, 3.384], [-9.0, 0.0, 3.384], [-4.5, -4.501, 3.384], [-4.5, 0.0, 3.384], [0.0, 0.0, 3.384], [-11.251, -4.501, 4.854], [-11.251, 0.0, 4.854], [-6.75, -4.501, 4.854], [-6.75, 0.0, 4.854], [-2.25, 0.0, 4.854], [-6.75, 2.25, 6.324], [-11.251, -2.25, 6.324], [-6.75, -6.751, 6.324], [-6.75, -2.25, 6.324], [-2.25, -2.25, 6.324], [-4.484, 2.2, 8.0], [-9.006, -2.152, 7.997], [-4.51, -6.798, 8.048], [-4.482, -2.282, 7.979], [-9.022, 2.256, 8.024], [-8.926, -4.469, 9.558], [-4.381, -4.507, 9.7], [-4.432, -0.075, 9.706], [-9.124, 0.069, 9.808], [-0.07, -0.054, 9.798], [-11.171, -4.609, 11.008], [-6.733, -0.06, 11.042], [-6.701, -4.287, 11.088], [-2.313, -4.529, 11.338], [-2.32, 0.065, 11.341], [-6.661, -6.516, 12.257], [-11.204, -2.411, 12.341], [-6.291, 2.178, 12.437], [-6.974, -2.129, 12.564], [-9.16, -2.432, 13.845], [-3.087, -3.826, 14.119], [-4.506, -7.262, 13.905], [-2.786, -0.072, 14.001], [-8.561, -6.536, 14.338], [-8.188, 1.823, 14.455], [-5.107, -1.72, 14.595], [-9.736, -0.354, 15.253], [-12.147, -4.662, 15.838], [-5.967, 0.849, 15.9], [-3.904, -5.77, 16.193], [-6.878, -4.645, 16.383], [-9.626, -3.16, 16.48], [-1.793, -1.011, 16.614], [-5.705, -2.092, 17.618], [-2.59, -3.568, 17.934], [-8.008, -6.663, 18.172], [-8.629, -0.695, 18.122], [-4.947, -8.088, 18.265], [-10.801, -5.172, 18.266], [-5.271, -5.082, 18.83], [-8.906, 2.329, 18.78], [-11.305, -2.102, 18.813], [-6.067, 0.823, 18.926], [-8.201, -3.641, 18.932], [-3.269, -0.564, 18.972], [-12.42, -4.38, 20.84], [-10.193, 0.166, 20.734], [-9.4, -5.864, 20.896], [-7.158, -1.416, 20.781], [-6.455, -7.354, 20.861], [-4.206, -2.863, 20.72], [-7.515, 1.6, 21.569], [-9.825, -2.825, 21.552], [-4.594, 0.155, 21.643], [-6.764, -4.379, 21.606], [-1.564, -1.364, 21.48], [-3.786, -5.854, 21.588], [-10.882, -5.104, 23.527], [-8.661, -0.636, 23.476], [-7.934, -6.566, 23.577], [-5.738, -2.108, 23.503], [-4.937, -8.154, 23.526], [-2.659, -3.565, 23.424], [-6.07, 0.878, 24.411], [-8.336, -3.567, 24.292], [-3.112, -0.547, 24.229], [-5.24, -5.154, 24.31], [-8.965, 2.338, 24.181], [-11.344, -2.072, 24.33], [-9.4, -5.896, 26.333], [-7.235, -1.271, 26.36], [-6.382, -7.323, 26.244], [-4.155, -2.868, 26.075], [-12.382, -4.37, 26.134], [-10.128, 0.152, 26.203]]}}, {"contact_face": "(0001)", "contact_strains_percent": [0.0, -3.8], "area_angstrom2": 101.3, "formula": "Cd39Mg66Se28Te20", "electron_barrier_eV": -0.28, "hole_barrier_eV": 1.38, "interface_energy_J_per_m2": -0.71, "rough_electron_barriers_at_the_semiconductors_upper_and_lower_faces_from_the_field_in_its_middle_eV": [-0.47, -0.1], "k_mesh": [4, 2, 1], "largest_force_eV_per_angstrom": 0.063, "relaxation_settled": true, "thickest_mixed_layer_angstrom": 4.6, "contact_atoms": 66, "contact_atoms_over_3.6_angstrom_from_the_semiconductors": 35, "structure_from_the_learned_potential": {"lattice_angstrom": [[4.5, 4.501, 0.0], [-13.501, 9.002, 0.0], [0.515, -2.423, 42.055]], "species": ["Mg", "Mg", "Mg", "Mg", "Mg", "Mg", "Mg", "Mg", "Mg", "Mg", "Mg", "Mg", "Se", "Se", "Se", "Mg", "Mg", "Mg", "Mg", "Mg", "Mg", "Mg", "Mg", "Mg", "Se", "Se", "Cd", "Se", "Cd", "Cd", "Cd", "Mg", "Mg", "Mg", "Te", "Te", "Te", "Te", "Te", "Cd", "Cd", "Cd", "Cd", "Cd", "Se", "Se", "Se", "Se", "Se", "Cd", "Cd", "Cd", "Cd", "Cd", "Te", "Te", "Te", "Te", "Te", "Cd", "Cd", "Cd", "Cd", "Cd", "Se", "Se", "Se", "Se", "Se", "Cd", "Cd", "Cd", "Cd", "Cd", "Te", "Te", "Te", "Te", "Te", "Cd", "Cd", "Cd", "Cd", "Cd", "Se", "Se", "Se", "Se", "Se", "Cd", "Cd", "Cd", "Cd", "Cd", "Te", "Te", "Te", "Te", "Te", "Cd", "Cd", "Cd", "Cd", "Cd", "Se", "Se", "Se", "Se", "Se", "Mg", "Mg", "Mg", "Mg", "Mg", "Mg", "Se", "Se", "Mg", "Mg", "Mg", "Mg", "Mg", "Mg", "Mg", "Mg", "Mg", "Mg", "Mg", "Mg", "Mg", "Mg", "Mg", "Mg", "Mg", "Mg", "Mg", "Mg", "Mg", "Mg", "Mg", "Mg", "Mg", "Mg", "Mg", "Mg", "Mg", "Mg", "Mg", "Mg", "Mg", "Mg", "Mg", "Mg"], "cartesian_positions_angstrom": [[-10.289, 9.995, -18.936], [-2.799, 2.54, -18.901], [0.214, 1.8, -18.859], [-1.309, 7.782, -18.854], [2.474, 4.05, -18.823], [-0.548, 4.799, -18.779], [-7.96, 12.3, -18.81], [-7.277, 9.157, -18.799], [-4.255, 8.524, -18.761], [-6.578, 6.171, -18.723], [-3.586, 5.542, -18.562], [-9.584, 7.02, -18.62], [-9.575, 11.656, -16.724], [-0.274, 6.598, -16.408], [-0.132, 2.341, -16.233], [-5.834, 7.748, -16.317], [-6.99, 10.779, -16.124], [-9.638, 8.943, -16.059], [-8.315, 6.003, -15.927], [-2.867, 7.437, -16.028], [-4.8, 4.904, -15.394], [-2.484, 2.304, -15.354], [4.353, 4.555, -15.043], [-0.229, 4.503, -14.828], [-11.34, 8.978, -14.002], [-2.568, 4.334, -13.803], [-7.506, 8.709, -14.145], [2.108, 4.686, -13.682], [-4.652, 8.642, -13.806], [-6.6, 6.082, -13.217], [-2.203, 7.636, -12.639], [-11.224, 11.172, -12.554], [-6.601, 11.174, -12.699], [-2.339, 2.351, -12.093], [-4.561, 6.739, -11.098], [-8.807, 6.746, -11.164], [-8.906, 11.207, -11.069], [0.088, 2.248, -10.874], [-0.2, 6.769, -10.82], [-4.553, 9.013, -9.38], [-4.551, 4.609, -9.22], [-8.953, 8.92, -9.331], [-8.951, 13.399, -9.254], [-0.021, 4.494, -9.148], [-11.198, 8.987, -7.84], [-6.824, 4.513, -7.824], [-6.743, 9.008, -7.832], [2.284, 4.499, -7.817], [-2.293, 4.495, -7.785], [-6.75, 11.252, -6.324], [-2.25, 6.751, -6.324], [-6.75, 6.751, -6.324], [-11.251, 11.252, -6.324], [-2.25, 2.25, -6.324], [-9.0, 6.751, -4.631], [0.0, 6.751, -4.631], [-4.5, 6.751, -4.631], [-9.0, 11.252, -4.631], [0.0, 2.25, -4.631], [-9.0, 9.002, -2.94], [-4.5, 4.501, -2.94], [-4.5, 9.002, -2.94], [0.0, 0.0, -2.94], [0.0, 4.501, -2.94], [-11.251, 9.002, -1.47], [-6.75, 4.501, -1.47], [-6.75, 9.002, -1.47], [2.25, 4.501, -1.47], [-2.25, 4.501, -1.47], [-6.75, 11.252, 0.0], [-2.25, 6.751, 0.0], [-6.75, 6.751, 0.0], [-11.251, 11.252, 0.0], [-2.25, 2.25, 0.0], [-9.0, 6.751, 1.693], [0.0, 6.751, 1.693], [-4.5, 6.751, 1.693], [-9.0, 11.252, 1.693], [0.0, 2.25, 1.693], [-9.0, 9.002, 3.384], [-4.5, 4.501, 3.384], [-4.5, 9.002, 3.384], [0.0, 0.0, 3.384], [0.0, 4.501, 3.384], [-11.251, 9.002, 4.854], [-6.75, 4.501, 4.854], [-6.75, 9.002, 4.854], [2.25, 4.501, 4.854], [-2.25, 4.501, 4.854], [-6.75, 11.252, 6.324], [-2.25, 6.751, 6.324], [-6.75, 6.751, 6.324], [-11.251, 11.252, 6.324], [-2.25, 2.25, 6.324], [-8.985, 6.775, 8.062], [-0.01, 6.634, 8.058], [-4.495, 6.824, 8.028], [-9.005, 11.314, 8.027], [-0.012, 2.176, 8.075], [-4.547, 4.492, 9.484], [0.09, 4.383, 9.755], [-4.648, 9.036, 9.734], [-9.051, 9.077, 9.664], [-13.43, 8.971, 9.825], [-6.847, 9.156, 11.236], [-6.694, 4.522, 11.205], [2.279, 4.385, 11.302], [-2.39, 4.434, 11.237], [-11.168, 8.91, 11.32], [-7.157, 6.898, 12.523], [-2.521, 2.103, 12.644], [-11.14, 11.135, 12.667], [-2.097, 6.702, 12.611], [-6.139, 11.221, 12.737], [-4.566, 4.497, 12.836], [-4.656, 7.046, 13.458], [-0.083, 2.252, 13.627], [-9.236, 9.302, 15.045], [-0.173, 7.034, 15.105], [-8.553, 6.341, 15.241], [0.616, 4.12, 15.337], [-6.273, 8.584, 15.337], [-12.167, 9.953, 15.481], [-9.934, 12.195, 15.49], [-2.456, 4.777, 15.478], [-3.112, 7.858, 15.494], [-5.507, 5.538, 15.572], [-6.998, 11.523, 15.581], [-1.746, 1.717, 15.628], [-0.006, 2.375, 18.065], [-10.52, 10.566, 18.067], [2.247, 4.556, 18.082], [-8.282, 12.848, 18.058], [-9.752, 7.615, 17.983], [-6.777, 6.859, 18.007], [-3.762, 6.129, 18.06], [-7.562, 9.83, 18.025], [-4.543, 9.123, 17.94], [-1.501, 8.344, 18.117], [-3.024, 3.106, 18.045], [-0.733, 5.37, 17.978], [-12.224, 10.052, 20.662], [-9.21, 9.288, 20.64], [-9.96, 12.295, 20.64], [-6.97, 11.536, 20.601], [-8.465, 6.264, 20.617], [-5.454, 5.532, 20.674], [-2.469, 4.791, 20.644], [-6.205, 8.53, 20.661], [-3.221, 7.794, 20.701], [-0.196, 7.051, 20.701], [-1.714, 1.817, 20.666], [0.524, 4.051, 20.644]]}, "structure_relaxed_in_r2scan": {"lattice_angstrom": [[4.5, 4.501, 0.0], [-13.501, 9.002, 0.0], [0.508, -2.406, 42.029]], "species": ["Mg", "Mg", "Mg", "Mg", "Mg", "Mg", "Mg", "Mg", "Mg", "Mg", "Mg", "Mg", "Se", "Se", "Se", "Mg", "Mg", "Mg", "Mg", "Mg", "Mg", "Mg", "Mg", "Mg", "Se", "Se", "Cd", "Se", "Cd", "Cd", "Cd", "Mg", "Mg", "Mg", "Te", "Te", "Te", "Te", "Te", "Cd", "Cd", "Cd", "Cd", "Cd", "Se", "Se", "Se", "Se", "Se", "Cd", "Cd", "Cd", "Cd", "Cd", "Te", "Te", "Te", "Te", "Te", "Cd", "Cd", "Cd", "Cd", "Cd", "Se", "Se", "Se", "Se", "Se", "Cd", "Cd", "Cd", "Cd", "Cd", "Te", "Te", "Te", "Te", "Te", "Cd", "Cd", "Cd", "Cd", "Cd", "Se", "Se", "Se", "Se", "Se", "Cd", "Cd", "Cd", "Cd", "Cd", "Te", "Te", "Te", "Te", "Te", "Cd", "Cd", "Cd", "Cd", "Cd", "Se", "Se", "Se", "Se", "Se", "Mg", "Mg", "Mg", "Mg", "Mg", "Mg", "Se", "Se", "Mg", "Mg", "Mg", "Mg", "Mg", "Mg", "Mg", "Mg", "Mg", "Mg", "Mg", "Mg", "Mg", "Mg", "Mg", "Mg", "Mg", "Mg", "Mg", "Mg", "Mg", "Mg", "Mg", "Mg", "Mg", "Mg", "Mg", "Mg", "Mg", "Mg", "Mg", "Mg", "Mg", "Mg", "Mg", "Mg"], "cartesian_positions_angstrom": [[-10.278, 9.999, -18.95], [-2.79, 2.546, -18.917], [0.225, 1.812, -18.829], [-1.295, 7.784, -18.898], [2.465, 4.058, -18.84], [-0.531, 4.809, -18.802], [-7.961, 12.284, -18.845], [-7.251, 9.164, -18.858], [-4.255, 8.529, -18.836], [-6.559, 6.18, -18.777], [-3.581, 5.55, -18.654], [-9.55, 7.011, -18.697], [-9.505, 11.654, -16.712], [-0.313, 6.6, -16.356], [-0.114, 2.322, -16.191], [-5.806, 7.749, -16.345], [-6.914, 10.781, -16.176], [-9.579, 8.921, -16.058], [-8.246, 5.979, -16.051], [-2.874, 7.415, -16.076], [-4.76, 4.912, -15.502], [-2.483, 2.289, -15.362], [4.375, 4.552, -15.008], [-0.245, 4.479, -14.804], [-11.305, 8.951, -13.975], [-2.589, 4.312, -13.798], [-7.477, 8.728, -14.114], [2.104, 4.666, -13.668], [-4.641, 8.766, -13.83], [-6.66, 6.137, -13.159], [-2.227, 7.739, -12.596], [-11.23, 11.161, -12.569], [-6.624, 11.156, -12.651], [-2.356, 2.345, -12.117], [-4.549, 6.721, -11.054], [-8.868, 6.731, -11.029], [-8.936, 11.216, -11.018], [0.075, 2.245, -10.864], [-0.21, 6.754, -10.798], [-4.58, 8.98, -9.353], [-4.551, 4.595, -9.217], [-8.976, 8.932, -9.303], [-8.964, 13.409, -9.252], [-0.024, 4.486, -9.148], [-11.223, 8.998, -7.792], [-6.825, 4.505, -7.782], [-6.764, 9.006, -7.778], [2.278, 4.501, -7.783], [-2.29, 4.49, -7.75], [-6.75, 11.252, -6.324], [-2.25, 6.751, -6.324], [-6.75, 6.751, -6.324], [-11.251, 11.252, -6.324], [-2.25, 2.25, -6.324], [-9.0, 6.751, -4.631], [0.0, 6.751, -4.631], [-4.5, 6.751, -4.631], [-9.0, 11.252, -4.631], [0.0, 2.25, -4.631], [-9.0, 9.002, -2.94], [-4.5, 4.501, -2.94], [-4.5, 9.002, -2.94], [0.0, 0.0, -2.94], [0.0, 4.501, -2.94], [-11.251, 9.002, -1.47], [-6.75, 4.501, -1.47], [-6.75, 9.002, -1.47], [2.25, 4.501, -1.47], [-2.25, 4.501, -1.47], [-6.75, 11.252, 0.0], [-2.25, 6.751, 0.0], [-6.75, 6.751, 0.0], [-11.251, 11.252, 0.0], [-2.25, 2.25, 0.0], [-9.0, 6.751, 1.693], [0.0, 6.751, 1.693], [-4.5, 6.751, 1.693], [-9.0, 11.252, 1.693], [0.0, 2.25, 1.693], [-9.0, 9.002, 3.384], [-4.5, 4.501, 3.384], [-4.5, 9.002, 3.384], [0.0, 0.0, 3.384], [0.0, 4.501, 3.384], [-11.251, 9.002, 4.854], [-6.75, 4.501, 4.854], [-6.75, 9.002, 4.854], [2.25, 4.501, 4.854], [-2.25, 4.501, 4.854], [-6.75, 11.252, 6.324], [-2.25, 6.751, 6.324], [-6.75, 6.751, 6.324], [-11.251, 11.252, 6.324], [-2.25, 2.25, 6.324], [-8.993, 6.768, 8.032], [-0.001, 6.642, 8.025], [-4.494, 6.828, 8.005], [-9.003, 11.303, 8.009], [-0.002, 2.181, 8.048], [-4.52, 4.498, 9.515], [0.079, 4.39, 9.779], [-4.613, 9.038, 9.777], [-9.034, 9.065, 9.69], [-13.423, 8.973, 9.839], [-6.833, 9.125, 11.23], [-6.685, 4.509, 11.161], [2.292, 4.353, 11.277], [-2.345, 4.397, 11.196], [-11.162, 8.905, 11.31], [-7.134, 6.848, 12.547], [-2.587, 2.051, 12.656], [-11.15, 11.122, 12.7], [-2.009, 6.656, 12.584], [-6.088, 11.196, 12.733], [-4.539, 4.442, 12.829], [-4.583, 6.987, 13.378], [-0.102, 2.249, 13.61], [-9.241, 9.309, 15.177], [-0.187, 7.044, 15.142], [-8.549, 6.349, 15.244], [0.596, 4.118, 15.33], [-6.279, 8.605, 15.373], [-12.192, 9.968, 15.508], [-9.956, 12.222, 15.518], [-2.46, 4.79, 15.531], [-3.167, 7.871, 15.482], [-5.514, 5.578, 15.549], [-7.016, 11.536, 15.595], [-1.746, 1.729, 15.626], [-0.015, 2.39, 18.051], [-10.532, 10.567, 18.066], [2.229, 4.563, 18.076], [-8.297, 12.866, 18.075], [-9.767, 7.624, 17.965], [-6.798, 6.875, 17.985], [-3.771, 6.15, 18.028], [-7.58, 9.845, 18.012], [-4.56, 9.139, 17.944], [-1.527, 8.355, 18.098], [-3.048, 3.123, 18.038], [-0.753, 5.394, 17.997], [-12.229, 10.063, 20.649], [-9.218, 9.303, 20.603], [-9.96, 12.308, 20.611], [-6.976, 11.544, 20.572], [-8.451, 6.275, 20.561], [-5.458, 5.539, 20.616], [-2.468, 4.802, 20.606], [-6.199, 8.53, 20.622], [-3.219, 7.806, 20.639], [-0.205, 7.065, 20.643], [-1.716, 1.822, 20.62], [0.523, 4.074, 20.627]]}}], "notes_on_the_results": {"notes": ["in cells 1, 2, 3 and 4 the two interfaces together are rich in the semiconductor's anions, as the search could choose among a face's endings and add atoms; a real contact with fewer to draw on could have another barrier", "at electron barriers under 0.14 eV the Fermi level is inside r²SCAN's own conduction band, whose electrons may hold the barrier up", "in all of its cells the two crystals have mixed, so the interface isn't abrupt: the barrier there is that of the mixed layer found, and not of the contact's own crystal and face, and the interface energy includes the heat of that reaction, as far as this thin cell and short search let it go", "the search could add or remove atoms at the chemical potentials given, as if from a reservoir, and the interface energy includes what that gained; had the two crystals been their only source, with pure elements left over or the alloy's proportions shifted, the same cells would give −0.43 J/m², or less if those elements reacted in turn", "along (001) this ordered alloy is a stack of pure planes, and the search tried only three of each face's four endings, so which parent compound's layer meets the contact, and a surplus of up to a plane, may come from that limit or from only a slight preference"]}, "run_times": ["structure search with the learned potential PET-MAD, 4 runs (153 to 162 atoms): 662 to 949 s each on 16 vCPUs (AMD EPYC, Intel Xeon).", "r²SCAN relaxation in our DFT code, 4 runs (153 to 162 atoms): 221 to 716 s each on 16 vCPUs (AMD EPYC, Intel Xeon).", "r²SCAN single point in our DFT code (157 atoms): 479 s on 60 vCPUs (AMD EPYC).", "r²SCAN single point in our DFT code, 2 runs (156 to 162 atoms): 132 to 305 s each on 60 vCPUs (AMD EPYC).", "r²SCAN single point in our DFT code (153 atoms): 435 s on 16 vCPUs (AMD EPYC)."]}